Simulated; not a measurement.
{"formula": "CdGaAlS4", "space_group": "I-4", "property": "relaxed structure and formation energy", "method": {"name": "r²SCAN", "program": "dft", "known_error": "On compounds other than oxides and halides in our tests, it missed measured formation enthalpies by 0.06 eV per atom and volumes by 1.6% on average. Its competing phases and elements may have used any of our builds. Put on one zero, their energies agreed within 0.13 meV per atom in nine of ten, but about one magnetic run in fifty ended in another state."}, "notes": ["A learned potential took the relaxation's first steps, and DFT finished it. No distortion of lower symmetry was looked for, except any that an order of spins or orbitals brings, so the crystal may be unstable against one.", "The hull is built from a list of measured and predicted phases of these elements, in the same method. Most of those were relaxed by a learned potential and then loosely by DFT, which in a few left the potential's cell as it was.", "Our list of phases has no other structure of this formula, so none was compared.", "The gap in r²SCAN is typically 20 to 30% too narrow, by our tests."], "values": {"formation_energy_eV_per_atom": -1.001, "energy_above_hull_meV_per_atom": 2, "cohesive_energy_eV_per_atom": 3.76, "band_gap_eV": 3.14, "gap_is_direct": true, "least_direct_gap_eV": 3.14, "density_g_per_cm3": 3.51, "volume_Å3_per_atom": 22.83, "magnetic_order": "none", "dimensions_of_bonding": 3, "is_polar": false, "nearest_neighbours_Å": {"Al–S": 2.26, "Ga–S": 2.28, "Cd–S": 2.54}, "neighbours": {"Cd": "4 S at 2.54 Å [CdS₄ tetrahedron, angles 107 to 115°]", "Ga": "4 S at 2.28 Å [GaS₄ tetrahedron, angles 106 to 117°]", "Al": "4 S at 2.26 Å [AlS₄ tetrahedron]", "S": "1 Al at 2.26 Å, 1 Ga at 2.28 Å and 1 Cd at 2.54 Å"}, "shortest_distances_of_other_pairs_Å": {"Cd–Ga": 3.79, "Ga–Al": 3.79, "Cd–Al": 3.96}, "lowest_mixture_of_other_formulas": [{"formula": "CdAl2S4", "space_group": "I-4", "share_of_atoms": 0.5, "formation_energy_eV_per_atom": -1.161, "structure_is_from": "the Materials Project"}, {"formula": "CdGa2S4", "space_group": "I-4", "share_of_atoms": 0.5, "formation_energy_eV_per_atom": -0.846, "structure_is_from": "the Materials Project"}], "energy_above_that_mixture_meV_per_atom": 2}, "structure": {"cell": {"a": 5.598, "c": 10.201}, "sites": [["Cd", "2a", 0, 0, 0], ["Ga", "2c", 0, 0.5, 0.25], ["Al", "2b", 0, 0, 0.5], ["S", "8g", 0.2235, 0.2333, 0.3667]], "relaxed_in": "r²SCAN", "before_relaxation": {"source": "a calculated one from the Open Quantum Materials Database", "space_group": "I-4", "cell": {"a": 5.628, "c": 10.235}, "sites": [["Cd", "2a", 0, 0, 0], ["Ga", "2c", 0, 0.5, 0.25], ["Al", "2b", 0, 0, 0.5], ["S", "8g", 0.2243, 0.2314, 0.3661]]}}, "notes_on_the_results": {"notes": ["Through its 4 S, Cd shares corners with 4 Ga and 4 Al. Through its 4 S, Ga shares corners with 4 Cd and 4 Al. Through its 4 S, Al shares corners with 4 Cd and 4 Ga.", "The formation energy is relative to hcp Cd, α-Ga, fcc Al and orthorhombic S₈.", "No moments survive from a start with parallel spins.", "The band gap is direct, at Γ."]}, "run_times": {"relaxation_and_ground_state": ["The learned potential PET-MAD, first guess at the structure, which DFT may not use (7 atoms): 11 s on 4 vCPUs (AMD EPYC).", "r²SCAN single point, 2 runs (7 atoms): 8 s (4×4×4 k-mesh, spin-polarised) and 12 s (245 k-points) on 4 vCPUs (Intel Xeon).", "r²SCAN relaxation (7 atoms, 4×4×4 k-mesh, 5 steps): 10 s on 4 vCPUs (Intel Xeon).", "r²SCAN single point with band energies, 2 runs (7 atoms, 4×4×4 k-mesh): 12 s (bands at 3 k-points) and 16 s (bands at 80 k-points) on 4 vCPUs (Intel Xeon).", "Together these used 4.6 vCPU-minutes."]}}